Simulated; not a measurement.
{"property": "migration barrier of a dopant or an impurity", "host": "Si2N2O", "host_structure": "orthorhombic", "guest": "C", "defect": "interstitial C", "charge": 0, "unpaired_electrons": 0, "choice_of_charge": "A rough first look in r²SCAN tried the charges +4, +2, 0 and −2, and set aside +4, for which it had no lowest form that held its carriers. This one was taken as the lowest of the rest over part of the gap. It needn't be the stable one at a given Fermi level.", "definition": "The highest point of the lowest path that was found on which the guest can travel without end in at least one direction, counted from the defect's lowest form (a form is a relaxed local minimum), at a fixed charge and spin. As for diffusion in equilibrium, the path needn't pass through that form, though a guest that starts there has to get out of it first. The guest may take a host atom's site while that atom stays beside it (within 3.3 Å for the lowest form, unless the path has a lower one, and about 4.7 Å on the way, or 0.3 Å more in the larger cell). It leaves out the energy to form the defect, and any trapping at others.", "method": "Plane-wave PAW DFT in our DFT code, on the host's r²SCAN lattice, with the supercell fixed and all atoms free. Forms were relaxed from many starts and joined by climbing-image elastic bands, in r²SCAN at 420 eV, in 80 sites with one mean-value k-point. The search then went on from its low forms and hops in 240 sites with the Γ point. In all it took 144 relaxations and 129 bands in r²SCAN. r²SCAN's barrier is from single points on the deciding structures, at 520 eV with one mean-value k-point. HSE06's adds to each of those the change from r²SCAN to HSE06 in the 80-site cell, where both relaxed the forms and the bands. HSE06 had no search of its own. The barrier has no spin polarisation. Single points at 420 eV, with the searches' k-points, then tested the lowest form and the highest saddle against r²SCAN's triplet and, if that lay under 2.5 eV above, against a start with opposite spins. Warnings about magnetism can come from those. There is no zero-point, thermal, spin–orbit or added dispersion term.", "known_errors": "Against measured barriers of interstitials, r²SCAN missed 13 in covalent semiconductors, mostly silicon, by 0.11 eV on average (at worst 0.75 too low); 5 of H, Li and He in TiO₂, SnO₂ and In₂O₃ by 0.42 eV on average (at worst 1.15 too low); and 10 loosely measured ones, most in nitrides, by 0.43 eV on average (at worst 1.15 too low). HSE06 did about as well. None was of a halogen or in HfO₂, ZrO₂ or Al₂O₃, and a measured barrier can include trapping or be along a harder direction. The search can miss a lower form or path. A second one, with other random starts and twice the effort, moved 3 of 97 barriers by over 0.1 eV. VASP, on the same structures, came within 0.02 eV of 18 r²SCAN barriers of closed-shell defects in hosts with a gap, on average, and 0.11 at worst.", "doubts": ["Some of these results are doubtful; see the notes after them."], "migration_barrier_eV": {"r2SCAN": 3.58, "HSE06": 3.59}, "r2SCAN_barrier_is_for_travel": "in all three dimensions, to within about 0.05 eV", "directions": {"about": "These are r²SCAN's as relaxed, and those by extent count from form A. Directions and planes are in the conventional cell, and stand for their equivalents, which together may span more dimensions than one path does. All but the lowest had a lighter search, and so are upper bounds.", "r2SCAN_barriers_by_extent_of_travel_eV": {"within the (0 1 0) plane": 3.58, "in all three dimensions": 3.59}}, "path": {"about": "Structures and energies here are r²SCAN's as relaxed, before the final single points, and energies count from form A. A letter stands for all of a form's copies by symmetry, and a hop may be taken either way. Up to five of the lowest forms are listed, with those on the path. Other atoms than those named may lie well off their sites.", "forms": {"A": {"r2SCAN_energy_eV": 0.0, "is": "C 0.4 Å from a site of O, with a displaced O atom 1.2 Å from it. Nearest to the guest are 1 O at 1.23 Å and 2 Si at 1.88 Å."}, "B": {"r2SCAN_energy_eV": 0.0, "is": "C 0.3 Å from a site of O, with a displaced O atom 1.2 Å from it. Nearest to the guest are 1 O at 1.23 Å and 2 Si at 1.90 Å."}, "C": {"r2SCAN_energy_eV": 1.32, "is": "C 0.4 Å from a site of N, with a displaced N atom 1.3 Å from it. Nearest to the guest are 1 N at 1.27 Å and 2 Si at 1.78 to 1.82 Å."}, "D": {"r2SCAN_energy_eV": 1.37, "is": "C 0.4 Å from a site of N, with a displaced N atom 1.3 Å from it. Nearest to the guest are 1 N at 1.28 Å and 2 Si at 1.81 to 1.83 Å."}, "E": {"r2SCAN_energy_eV": 1.57, "is": "C 0.5 Å from a site of N, with a displaced N atom 1.3 Å from it. Nearest to the guest are 1 N at 1.27 Å and 2 Si at 1.83 to 1.84 Å."}, "F": {"r2SCAN_energy_eV": 1.66, "is": "C 1.0 Å from a site of N. Nearest to the guest are 1 N at 1.30 Å and 2 Si at 1.78 to 1.84 Å."}, "G": {"r2SCAN_energy_eV": 1.71, "is": "C between the sites. Nearest to the guest are 1 N at 1.31 Å and 2 Si at 1.81 to 2.00 Å."}, "H": {"r2SCAN_energy_eV": 1.87, "is": "C 0.6 Å from a site of N, with a displaced N atom 1.3 Å from it. Nearest to the guest are 1 N at 1.27 Å and 2 Si at 1.80 to 1.82 Å."}, "I": {"r2SCAN_energy_eV": 3.22, "is": "C between the sites. Nearest to the guest are 1 N at 1.63 Å, 1 Si at 2.04 Å and 1 N at 2.10 Å."}}, "hops": [{"hop": 1, "between": ["A", "B"], "largest_moves": "O by 1.2 Å", "r2SCAN_energies_along_it_eV": [0.0, 0.01, 0.02, 0.01, 0.0]}, {"hop": 2, "between": ["B", "I"], "largest_moves": "O by 1.9 Å and C by 1.8 Å", "r2SCAN_energies_along_it_eV": [0.0, 0.02, 0.0, 0.12, 0.71, 1.63, 2.67, 3.38, 3.56, 3.38, 3.22]}, {"hop": 3, "between": ["I", "C"], "largest_moves": "C by 2.1 Å and N by 1.1 Å", "r2SCAN_energies_along_it_eV": [3.22, 3.37, 3.58, 3.05, 2.13, 1.49, 1.32], "is_the_highest": true}, {"hop": 4, "between": ["D", "C"], "largest_moves": "N by 1.0 Å", "r2SCAN_energies_along_it_eV": [1.37, 1.46, 1.61, 1.44, 1.32]}, {"hop": 5, "between": ["D", "E"], "largest_moves": "N by 0.9 Å and C by 0.8 Å", "r2SCAN_energies_along_it_eV": [1.37, 1.87, 2.94, 2.35, 1.73, 1.57]}, {"hop": 6, "between": ["H", "E"], "largest_moves": "N by 0.9 Å", "r2SCAN_energies_along_it_eV": [1.87, 1.89, 1.79, 1.62, 1.57]}, {"hop": 7, "between": ["H", "F"], "largest_moves": "N by 0.9 Å", "r2SCAN_energies_along_it_eV": [1.87, 1.93, 2.06, 1.77, 1.66]}, {"hop": 8, "between": ["G", "F"], "largest_moves": "C by 1.1 Å", "r2SCAN_energies_along_it_eV": [1.71, 1.92, 2.76, 1.87, 1.66]}, {"hop": 9, "between": ["I", "G"], "largest_moves": "C by 1.1 Å", "r2SCAN_energies_along_it_eV": [3.22, 3.32, 3.39, 2.72, 1.96, 1.71]}], "a_sequence_of_hops_that_repeats": [1, 2, 3, 4, 5, 6, 7, 8, 9, 2, 1], "at_the_highest_saddle": "Nearest to the guest are 1 N at 1.56 Å and 2 Si at 1.85 to 2.05 Å.", "in_HSE06": "Its value is from another path than this one, which comes close in r²SCAN."}, "r2SCAN_as_relaxed_by_sites_in_the_supercell_eV": {"80": 3.58, "240": 3.58, "80, for the larger cell's form and saddle": 3.58}, "structures": {"about": "The cells are the host's r²SCAN ones. The atoms are those within 4.5 Å of the guest, in Å from it, as r²SCAN relaxed them. The saddle needn't lie beside the lowest form.", "space_group": "Cmc2_1 (36)", "conventional_cell_ang": [[8.884, 0.0, 0.0], [0.0, 5.501, 0.0], [0.0, 0.0, 4.856]], "supercell_ang": [[8.884, 11.003, 0.0], [8.884, -11.003, 0.0], [8.884, 0.0, -14.568]], "lowest_form": ["C 0.00 0.00 0.00", "O 0.00 -1.23 -0.03", "Si 1.74 0.70 0.17", "Si -1.74 0.70 0.17", "N -2.69 -0.53 -0.57", "N 2.69 -0.53 -0.57", "N 2.02 0.86 1.86", "N -2.02 0.86 1.86", "N -1.97 2.23 -0.57", "N 1.97 2.23 -0.57", "O 0.00 2.63 2.34", "Si -2.92 -2.07 0.18", "Si 2.92 -2.07 0.18", "Si -1.58 2.35 -2.24", "Si 1.58 2.35 -2.24", "O 0.00 2.65 -2.46", "N -1.95 0.84 -2.98", "N 1.95 0.84 -2.98", "N 2.52 -1.91 1.86", "N -2.52 -1.91 1.86", "O 0.00 -2.81 2.39", "Si -2.93 -0.40 -2.26", "Si 2.93 -0.40 -2.26", "O 0.00 -2.83 -2.49", "Si 1.58 2.36 2.61", "Si -1.58 2.36 2.61", "N 2.00 -3.30 -0.59", "N -2.00 -3.30 -0.59", "Si 2.90 -0.41 2.62", "Si -2.90 -0.41 2.62", "Si 1.58 -3.15 -2.24", "Si -1.58 -3.15 -2.24", "N -2.51 -1.91 -3.00", "N 2.51 -1.91 -3.00", "Si -1.57 -3.14 2.61", "Si 1.57 -3.14 2.61"], "highest_saddle": ["C 0.00 0.00 0.00", "N -1.42 -0.15 0.61", "Si -0.09 1.22 1.39", "Si -1.71 -0.06 -1.13", "N -0.76 1.26 -1.77", "O 1.47 0.97 1.73", "Si -1.68 -1.70 1.39", "N -1.35 -1.56 -1.84", "N -0.62 2.69 0.66", "Si -0.30 -2.70 -1.06", "Si -0.31 2.78 -1.02", "N -0.68 -2.86 0.62", "O 1.27 -2.43 -1.34", "N -0.70 1.30 3.03", "O 1.27 3.04 -1.28", "O -3.24 0.37 -1.37", "Si 3.03 1.20 1.49", "N -1.23 -1.48 3.04", "Si -0.31 1.11 -3.46", "N 3.82 -0.08 0.66", "N 3.25 1.29 -1.78", "O 1.27 0.79 -3.65", "O -3.24 -2.04 1.18", "Si 2.84 -2.70 -1.03", "Si -1.59 0.05 3.78", "Si 2.86 2.79 -1.02", "Si -1.64 -1.67 -3.52", "N 3.27 2.68 0.64", "Si 4.16 0.05 -1.02", "N 3.21 -2.82 0.65", "N -1.23 -0.13 -4.22", "N 3.78 -1.46 -1.78", "Si -1.58 3.90 1.41", "O 1.28 -2.36 3.57"]}, "notes_on_the_results": {"doubts": ["At the highest saddle the closed shell isn't the lowest electronic state. With opposite spins free to part, and no net moment, a single point is lower in r²SCAN by 0.05 eV; in HSE06, at its own highest saddle in the smaller cell, by 0.30 eV. The barrier as calculated is the closed shell's, and so may be too high, though another hop, which wasn't tested, could limit its fall."]}, "warnings_in_any_run_including_those_set_aside": {"cutoff_below_recommended": "The cutoff of 420 eV is below the recommended 500 eV.", "neb_end_point": "The last end point is at least 1.248 eV higher than another geometry on the same side of the energy maximum, so the barrier from this end point is underestimated.", "lost_moment": "An atom or the cell lost its initial magnetic moment."}, "run_times": ["a first look at one charge, with several r²SCAN relaxations side by side, in our DFT code (81 atoms): 239 s on 16 vCPUs (AMD EPYC).", "a stretch of the search, which is many r²SCAN relaxations and elastic bands, in our DFT code, 5 runs (81 to 241 atoms): 745 to 6,678 s each on 16 vCPUs (AMD EPYC).", "r²SCAN single point, in our DFT code, 2 runs (81 atoms): 13 to 14 s each on 16 vCPUs (AMD EPYC).", "r²SCAN single point, at the higher cutoff and on the finer mesh, in our DFT code, 6 runs (241 atoms): 44 to 49 s each on 16 vCPUs (AMD EPYC).", "relaxations in r²SCAN and then in HSE06, in our DFT code (81 atoms): 50 s on 16 vCPUs (AMD EPYC).", "elastic bands in r²SCAN and then in HSE06, with their ends' relaxations, in our DFT code, 5 runs (81 atoms): 299 to 471 s each on 16 vCPUs (AMD EPYC).", "HSE06 single point, in our DFT code (81 atoms): 46 s on 16 vCPUs (AMD EPYC).", "r²SCAN single points that test a closed shell against spin-polarised states, in our DFT code (241 atoms): 210 s on 16 vCPUs (AMD EPYC).", "r²SCAN and HSE06 single points that test a closed shell against spin-polarised states, in our DFT code, 2 runs (81 atoms): 203 to 275 s each on 16 vCPUs (AMD EPYC)."]}